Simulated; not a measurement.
{"formula": "KAgRu2O8", "space_group": "C2/m", "property": "a calculation that gave no result", "of": {"calculation": "magnetocrystalline anisotropy", "settings": {"functional": "r2SCAN", "self-consistent": false}}, "method": {"name": "magnetocrystalline anisotropy, for the crystal as relaxed in r²SCAN", "program": "dft"}, "notes": ["The remaining notes are on the crystal's structure and ground state.", "Without a U, r²SCAN can turn an insulating oxide or halide with moments into a metal.", "r²SCAN can give a metal moments that are too large, or that the real one lacks, and can choose the wrong order."], "caution": "The crystal's structure or ground state is in some doubt; see the notes after the results.", "structure": {"cell": {"a": 10.612, "b": 5.654, "c": 6.705, "beta": 112.4}, "sites": [["K", "2a", 0, 0, 0], ["Ag", "2d", 0, 0.5, 0.5], ["Ru", "4i", 0.213, 0, 0.6873], ["O", "4i", 0.1657, 0, 0.4102], ["O", "4i", 0.3879, 0, 0.7973], ["O", "8j", 0.1368, 0.2464, 0.7502]], "relaxed_in": "r²SCAN", "starting_structure": "a calculated one from the Alexandria database"}, "ground_state": {"method": "r²SCAN", "program": "dft", "energy_above_hull_meV_per_atom": 32, "magnetic_order": "ferromagnetic", "kind_of_order_is_decided_in_this_method": false}, "notes_on_the_results": {"notes": ["The anisotropy is not settled, since the spins' response to spin–orbit coupling could not be solved.", "The remaining notes are on the crystal's structure and ground state.", "The magnetic order is undecided, since the lowest states are too close to rank with confidence.", "The ground state leaves out spin–orbit coupling, which is strong on Ru, and can change or remove the moments, and with them the order and any gap."]}, "run_times": {"this_calculation": ["r²SCAN single point with force-theorem magnetic anisotropy, stopped by an error (12 atoms, 245 k-points, spin-polarised): 51 s on 16 vCPUs (Intel Xeon)."]}}